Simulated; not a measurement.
{"formula": "KTl2PaI8", "space_group": "P2/m", "property": "orbital make-up of the electronic states", "method": {"name": "r²SCAN+rVV10, with Löwdin's projections of the states", "program": "our DFT code", "known_error": "In our tests on 61 crystals, our DFT code and VASP agreed within 0.05 eV on a centre and 1 point on a share nine times in ten, but another choice of orbitals often changes a share by 10 to 60% of itself, and typically moves a centre by 0.1 eV, or by 0.3 for an early metal's d and 0.7 for a metal's p."}, "notes": ["Our DFT code projects the states on free atoms' orbitals, made orthogonal by Löwdin's method, and our own script averages over energy, so counts and shares are approximate.", "A shell's centre is the mean energy of the middle 80% of its filled states, over all its element's atoms, and its marks are the means around their 10% and 90% points. Its count includes its share of the bonds, so a formally empty shell has one too.", "Energies are from the valence-band top, and states are counted down to −12 eV, or −17 for K 3p, Tl 6s, Tl 6p, Pa 6d and I 5p. A shell may have gaps between its marks, so its centre is a mean and needn't be a level. Weight in a distant band can pull a mark far out, and the centre too.", "In reality the 5f states of Pa are much changed by spin–orbit coupling and by correlation, which are left out, so their figures are only a rough guide.", "The shares of the highest filled and the lowest empty state are means over any states that are degenerate with them. Those within 0.3 eV can differ, since a flatter band nearby can outweigh that state.", "The rest of the states lies in shells that aren't named, such as most elements' outer s, or in no orbital, as between the atoms. Most metals' empty p shells aren't projected on, so their neighbours' counts and shares take in part of that weight.", "The d shell of Pa is wide enough to take in part of the neighbours' states, so its weight in the filled states can be too high.", "These states are calculated without spin–orbit coupling, which would split I 5p and Tl 6p.", "The remaining notes are on the crystal's structure and ground state.", "Few compounds of Pa have been made, so a missing competing phase is likelier than usual.", "Where empty 5f levels set the gap, that in r²SCAN+rVV10 can be far narrower than a hybrid functional's, and we haven't tested it against measurement.", "With spin–orbit coupling a gap in r²SCAN+rVV10 is usually too narrow, so it needn't be nearer the real one than the gap without."], "structure": {"cell": {"a": 7.096, "b": 9.681, "c": 8.321, "beta": 91.75}, "sites": [["K", "1a", 0, 0, 0], ["Tl", "2l", 0.5, 0.2406, 0.5], ["Pa", "1b", 0, 0.5, 0], ["I", "2m", 0.2682, 0, 0.6717], ["I", "2n", 0.2003, 0.5, 0.6973], ["I", "4o", 0.2602, 0.2867, 0.1297]], "relaxed_in": "r²SCAN+rVV10", "starting_structure": "a calculated one from the Alexandria database"}, "values": {"filled_shells": {"K 3p": {"electrons_per_atom": 6.0, "centre_eV": -13.27, "lower_mark_eV": -13.3, "upper_mark_eV": -13.1}, "Tl 6s": {"electrons_per_atom": 1.9, "centre_eV": -4.1, "lower_mark_eV": -5.0, "upper_mark_eV": -0.4}, "Tl 6p": {"electrons_per_atom": 1.0, "centre_eV": null, "lower_mark_eV": null, "upper_mark_eV": -0.7}, "Pa 6d": {"electrons_per_atom": 2.8, "centre_eV": null, "lower_mark_eV": null, "upper_mark_eV": -2.2}, "Pa 5f": {"electrons_per_atom": 1.7, "centre_eV": -1.72, "lower_mark_eV": -2.2, "upper_mark_eV": -0.8}, "I 5p": {"electrons_per_atom": 5.2, "centre_eV": -1.85, "lower_mark_eV": -3.3, "upper_mark_eV": -0.6}}, "shares_within_0.3_eV_of_the_valence_band_top_percent": {"I 5p": 73, "Tl 6s": 17, "Tl 6p": 5, "Pa 5f": 3, "Pa 6d": 1, "the rest": 1}, "shares_within_0.3_eV_of_the_conduction_band_bottom_percent": {"Pa 5f": 93, "I 5p": 6, "the rest": 1}, "shares_of_the_highest_filled_state_percent": {"I 5p": 76, "Tl 6s": 20, "Tl 6p": 3, "the rest": 1}, "shares_of_the_lowest_empty_state_percent": {"Pa 5f": 100}}, "ground_state": {"method": "r²SCAN+rVV10", "program": "our DFT code", "energy_above_hull_meV_per_atom": 58, "magnetic_order": "none"}, "notes_on_the_results": {"notes": ["Part of Tl 6p lies far down, among the s bands, which pull its lower mark down to −11.8 eV, and can pull its centre too, which comes out at −3.37 eV, so neither is given as a value.", "Part of Pa 6d lies far down, among the s bands, which pull its lower mark down to −12.4 eV, and can pull its centre too, which comes out at −4.00 eV, so neither is given as a value.", "The highest energy at which K 3p holds most of the states is −13.18 eV, and the next band begins 0.40 eV above that."]}, "run_times": {"this_property": ["Our DFT code, r²SCAN+rVV10 single point with density of states (12 atoms, 48 k-points, 336-point k-mesh for the density of states): 2.2 min on 16 vCPUs (Intel Xeon)."]}}